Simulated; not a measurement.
{"formula": "Ni2Te3Se", "space_group": "C2/m", "property": "electric field gradients and quadrupole couplings", "method": {"name": "r²SCAN+rVV10", "program": "our DFT code", "known_error": "In our tests on 74 crystals, 83 quadrupole couplings of various elements lay typically 10% from the measured ones, and within 25% four times in five, though small ones can be far off."}, "notes": ["The gradients are for atoms at rest. Vzz is the tensor's principal value of largest size. A coupling is the size of eQVzz/h, for the isotope's tabulated quadrupole moment Q (Stone, IAEA, INDC(NDS)-0833, 2021). A site's number counts its element's sites in the structure's order.", "Spin–orbit coupling is left out, which can move the gradients at and beside Te. In our tests it moved some heavy elements' by next to nothing, and Bi's in Bi₂Se₃ by over half.", "At Te1, Te2, Te3 and Se, a coarser mesh of k-points may change the gradient by up to a quarter, or by 0.04 × 10²¹ V/m² where it is small."], "caution": "Some of these results are doubtful; see the notes after them.", "structure": {"cell": {"a": 12.313, "b": 3.779, "c": 12.366, "beta": 116.05}, "sites": [["Ni", "4i", 0.1198, 0, 0.3705], ["Ni", "4i", 0.3767, 0, 0.1285], ["Te", "4i", 0.1104, 0, 0.7282], ["Te", "4i", 0.1439, 0, 0.0184], ["Te", "4i", 0.3521, 0, 0.4784], ["Se", "4i", 0.4051, 0, 0.7639]], "relaxed_in": "r²SCAN+rVV10", "starting_structure": "a calculated one from the Alexandria database"}, "values": {"sites": {"Ni1": {"Vzz_1e21_V_per_m2": 0.55, "asymmetry": 0.37, "Vzz_axis": "at 56° to its shortest bond (to Se)", "isotope": "61Ni", "quadrupole_coupling_size_MHz": 2.15, "highest_NQR_line_MHz": 1.1}, "Ni2": {"Vzz_1e21_V_per_m2": 1.32, "asymmetry": 0.27, "Vzz_axis": "at 54° to its shortest bond (to Se)", "isotope": "61Ni", "quadrupole_coupling_size_MHz": 5.15, "highest_NQR_line_MHz": 2.61}, "Te1": {"Vzz_1e21_V_per_m2": 13.1, "asymmetry": 0.05}, "Te2": {"Vzz_1e21_V_per_m2": 11.4, "asymmetry": 0.11}, "Te3": {"Vzz_1e21_V_per_m2": 11.6, "asymmetry": 0.67}, "Se": {"Vzz_1e21_V_per_m2": 3.06, "asymmetry": 0.38}}}, "ground_state": {"method": "r²SCAN+rVV10", "program": "our DFT code", "energy_above_hull_meV_per_atom": 11, "magnetic_order": "none"}, "notes_on_the_results": {"notes": ["At Ni1, a coarser mesh of k-points changes the gradient by 9%.", "By Löwdin's projections, Ni1's d orbitals hold 8.80 electrons, and dxy + dx²−y² − (dxz + dyz)/2 − dz² is −0.03, with z along the axis of Vzz; Ni2's d orbitals hold 8.81 electrons, and dxy + dx²−y² − (dxz + dyz)/2 − dz² is −0.01, with z along the axis of Vzz. These counts move charge from anions to cations, so they compare only between sites with like neighbours, and to about 0.03 electron. A positive imbalance makes Vzz more positive, but uneven p orbitals, which aren't counted, often outweigh it.", "The gradient at Ni1 and Ni2 is less sure than the known error says. In our repeats of gradients over 0.3 × 10²¹ V/m² that passed our other checks, our DFT code's and VASP's sizes differed by over a quarter at 17 of 48 sites of Ni and 12 of 44 of Ir, against 4% of all others."]}, "run_times": {"this_property": ["Our DFT code, r²SCAN+rVV10 single point with electric field gradients, 2 runs (12 atoms): 20 s (432 k-points) and 29 s (756 k-points) on 16 vCPUs (AMD EPYC).", "Our DFT code, r²SCAN+rVV10 single point (12 atoms, 432 k-points): 30 s on 16 vCPUs (AMD EPYC).", "Together these used 21 vCPU-minutes."]}}